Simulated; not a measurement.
{"formula": "TbCuIn", "space_group": "P-62m", "property": "electric field gradients and quadrupole couplings", "method": {"name": "r²SCAN", "program": "our DFT code", "known_error": "In our tests on 74 crystals, 83 quadrupole couplings of various elements lay typically 10% from the measured ones, and within 25% four times in five, though small ones can be far off."}, "notes": ["The gradients are for atoms at rest. Vzz is the tensor's principal value of largest size. A coupling is the size of eQVzz/h, for the isotope's tabulated quadrupole moment Q (Stone, IAEA, INDC(NDS)-0833, 2021). A site's number counts its element's sites in the structure's order.", "Spin–orbit coupling is left out, which can move the gradients at and beside In. In our tests it moved some heavy elements' by next to nothing, and Bi's in Bi₂Se₃ by over half.", "In our tests on five metals of lanthanides with 4f in the core, each relaxed in both codes, our DFT code's and VASP's gradients at atoms other than the lanthanide and Pt differed by up to a quarter, and small ones and their asymmetries by more.", "Any hyperfine field from the 4f moments of Tb is left out.", "The remaining notes are on the crystal's structure and ground state.", "Tb is calculated as trivalent, with its 4f electrons held in the core, so their moment and levels are left out. Its PAW file is pslibrary's, regenerated with an added f projector that was set by agreement with VASP."], "caution": "Some of these results are doubtful; see the notes after them.", "structure": {"cell": {"a": 7.491, "c": 3.876}, "sites": [["Tb", "3f", 0.4105, 0, 0], ["Cu", "1a", 0, 0, 0], ["Cu", "2d", "1/3", "2/3", 0.5], ["In", "3g", 0.7456, 0, 0.5]], "relaxed_in": "r²SCAN", "starting_structure": "a calculated one from the Materials Project"}, "values": {"sites": {"Tb": {"Vzz_1e21_V_per_m2": null}, "Cu1": {"Vzz_1e21_V_per_m2": 2.22, "asymmetry": 0.0, "Vzz_axis": "along c", "isotope": "63Cu", "quadrupole_coupling_size_MHz": 11.8, "highest_NQR_line_MHz": 5.91}, "Cu2": {"Vzz_1e21_V_per_m2": 3.29, "asymmetry": 0.0, "Vzz_axis": "along c", "isotope": "63Cu", "quadrupole_coupling_size_MHz": 17.5, "highest_NQR_line_MHz": 8.76}, "In": {"Vzz_1e21_V_per_m2": -6.54, "asymmetry": 0.01, "isotope": "115In", "quadrupole_coupling_size_MHz": 122, "highest_NQR_line_MHz": 20.3}}}, "ground_state": {"method": "r²SCAN", "program": "our DFT code", "energy_above_hull_meV_per_atom": 0, "magnetic_order_without_4f_moments": "none"}, "notes_on_the_results": {"notes": ["In 10²¹ V/m², Vzz comes out as −4.39 (asymmetry 0.81) at Tb. That isn't given as a value, since the 4f electrons are frozen as a round shell, which leaves out their own gradient.", "At Cu1, a coarser mesh of k-points changes the gradient by 14%.", "By Löwdin's projections, Cu1's d orbitals hold 9.71 electrons, and dxy + dx²−y² − (dxz + dyz)/2 − dz² is +0.01, with z along the axis of Vzz; Cu2's d orbitals hold 9.68 electrons, and dxy + dx²−y² − (dxz + dyz)/2 − dz² is 0.00, with z along the axis of Vzz. These counts move charge from anions to cations, so they compare only between sites with like neighbours, and to about 0.03 electron. A positive imbalance makes Vzz more positive, but uneven p orbitals, which aren't counted, often outweigh it.", "At In, a coarser mesh of k-points may change the gradient by up to a quarter, or by 0.04 × 10²¹ V/m² where it is small.", "Where the asymmetry is near 1, Vzz's sign and axis say little."]}, "run_times": {"this_property": ["Our DFT code, r²SCAN single point with electric field gradients (9 atoms, 2,541 k-points): 29 s on 16 vCPUs (AMD EPYC).", "Our DFT code, r²SCAN single point with electric field gradients (9 atoms, 1,296 k-points): 70 s on 4 vCPUs (AMD EPYC).", "Our DFT code, r²SCAN single point (9 atoms, 637 k-points): 35 s on 4 vCPUs (AMD EPYC).", "Together these used 15 vCPU-minutes."]}}